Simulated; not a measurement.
{"formula": "ScAl2", "space_group": "Fd-3m", "property": "relaxed structure and ground state", "method": {"name": "vdW-DF3-opt2", "program": "VASP 6.6.1", "in_general": "The crystal is relaxed with density functional theory in VASP, a plane-wave PAW code, using vdW-DF3-opt2, a nonlocal van der Waals functional, with spin. DFT starts from a learned potential's guess (PET-MAD or PET-OMat) where that lies near the starting structure, and from the starting structure too where the guess goes far. A few collinear magnetic orders are tried wherever a moment survives, and the relaxation keeps the starting symmetry unless such an order lowers it. All this is at 0 K, for perfectly ordered crystals, without zero-point energy, spin–orbit coupling or a Hubbard U. VASP gives the energies, forces and stresses, and our own optimiser moves the atoms and the cell, with the stress corrected for the finite cutoff."}, "values": {"volume_Å3_per_atom": 17.88, "density_g_per_cm3": 3.06, "formation_energy_eV_per_atom": -0.496, "band_gap_eV": 0.0, "magnetic_order": "none"}, "structure": {"origin_choice": 2, "cell": {"a": 7.543}, "sites": [["Sc", "8a", 0.125, 0.125, 0.125], ["Al", "16d", 0.5, 0.5, 0.5]], "relaxed_in": "vdW-DF3-opt2", "starting_structure": "a calculated one from the Materials Project", "before_relaxation": {"space_group": "Fd-3m", "origin_choice": 2, "cell": {"a": 7.555}, "sites": [["Sc", "8a", 0.125, 0.125, 0.125], ["Al", "16d", 0.5, 0.5, 0.5]]}}, "notes_on_the_results": {"notes": ["Relaxed ScAl₂: space group Fd-3m, 6 atoms in the primitive cell, 17.88 Å³ per atom, 3.06 g/cm³", "Neighbours: Sc has 12 Al at 3.13 Å and 4 Sc at 3.27 Å. Al has 6 Al at 2.67 Å and 6 Sc at 3.13 Å [icosahedron].", "Formation energy: −0.496 eV per atom, from hcp Sc (space group P6_3/mmc) and fcc Al (space group Fm-3m).", "Magnetism: no moments. No lower state came from starting with parallel spins.", "Band gap (vdW-DF3-opt2): none, so it is a metal. The density of states at the Fermi level, averaged over about 0.1 eV, is 0.63 per eV per atom."]}, "run_times": {"this_calculation": ["VASP, vdW-DF3-opt2 single point, 4 runs (6 atoms): from 25 s (432 k-points) to 61 s (6×6×6 k-mesh, spin-polarised, light settings) on 16 vCPUs, summing to 2.6 min.", "The learned potential PET-OMat, finite-difference Hessian to precondition DFT's relaxation (6 atoms): 10 s on 4 vCPUs (AMD EPYC).", "VASP, vdW-DF3-opt2 relaxation (6 atoms, 6×6×6 k-mesh, 3 steps): 43 s on 16 vCPUs (AMD EPYC).", "VASP, vdW-DF3-opt2 single point with band energies (6 atoms, 432 k-points, bands at 45 k-points): 57 s on 16 vCPUs (AMD EPYC).", "Together these used 69 vCPU-minutes."]}}